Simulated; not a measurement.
{"material": "rutile TiO₂ with 1 Hf for Ti in 8 formula units, as a (110) film clamped to the lattice of MoO₂", "wanted": "its permittivity, soft modes and gap, as a capacitor's dielectric", "series": ["rutile TiO₂ with 1 M for Ti in 8 formula units, as a (110) film clamped to the lattice of MoO₂: M changes", "rutile TiO₂ with 1 Hf for Ti in 8 formula units, as a (110) film clamped to the lattice of an electrode: the electrode changes", "rutile TiO₂ with 1 Hf for Ti in 8 formula units, as a (hkl) film clamped to the lattice of MoO₂: the film's plane changes"], "method": "Plane-wave PAW DFT in VASP 6.6.1 (a patched build, r10), at 0 K and without spin, in a neutral periodic cell, Ti₇HfO₁₆. It has a cutoff of 600 eV, mostly the GW potentials, a correction for Pulay stress, and 16 k-points, moved a quarter of a step off Γ. The learned potential PET-MAD searched for distortions from 33 shaken starts, and PBEsol relaxed its lowest minimum. Each functional relaxed the atoms and the lattice itself, and went on downhill wherever a vibration at Γ was unstable, alone or with a strain, whose stiffness was taken from the learned potential. So only distortions with this cell's period were tried. The film is a bulk cell with no surfaces, which can stretch and shear out of its plane. Its strain is counted from the stress-free cell's lattice in the same functional, with the shear that its dopants' order gives it, and is positive in tension. The electrode gives only its lattice, which is relaxed in that functional without spin, in a cell that lets its Mo atoms pair. The misfit is between the two crystals' lattices, each averaged to its ideal phase's symmetry. Force constants are by central differences: along all 69 directions in PBEsol, and along the soft and polar ones (9 in r²SCAN+rVV10 and 11 in the LDA) in the others, with PBEsol's between the rest. Optical permittivities and Born charges are by perturbation theory, which VASP doesn't have for meta-GGAs. So each permittivity that is labelled r²SCAN+rVV10 has that functional's structure and forces, but PBEsol's optical part and Born charges on that structure. For fields of 1 MV/cm, the atoms are relaxed at fixed strain under the field's forces on their zero-field Born charges, with the symmetry that the field leaves. Gaps are on a finer mesh through Γ. A hybrid's is for the r²SCAN+rVV10 structure, as PBEsol's gap there plus the hybrid's change from it on a coarse mesh. The dielectric-dependent hybrid is PBE0 with its share of exact exchange set to 1 over PBEsol's mean optical permittivity there.", "definitions": "Permittivities are relative and at fixed strain, for one domain with classical ions at 0 K, and have no part from moving walls, hopping defects or carriers. a, b and c are the conventional axes of the ideal rutile structure, as this cell deforms them. Where it shears them, values along a, b and c are along the three perpendicular directions that lie nearest to them. A mean is a third of the trace. A numerical range is for every force constant being 0.1 eV/Å² stiffer or softer, and a permittivity is given as over a value where a direction that carries a dipole is too flat to resolve. The permittivity between two fields is the change in electric displacement over the change in field, each applied to the relaxed cell. An axis's soft mode is the lowest transverse vibration that gives at least a tenth of the ions' permittivity along it, or else the one that gives most. Where several give about a tenth, a slight change in the forces can change which that is. Even with no strain, a film's plane can split equal vibrations, and so their share. A negative frequency is an imaginary one. A polar distortion is one that allows a polarisation which the ions on their ideal sites wouldn't, and may be only a dopant's off-centring. Shifts are from the nearest ideal sites, less the anions' mean shift. Their polarisation has no part from the electrons, and includes that of the atoms that move around a dopant or vacancy, which isn't ferroelectricity. Space groups hold within 0.012 Å, and coordinations are Hoppe's effective ones. A cell's framework is the bonds of the cations on Ti's sites, up to 1.3 times each one's mean length. The cell counts as its phase while it keeps most of the ideal framework's bonds, gains few others, and keeps roughly its shape, so it may be tilted, distorted, or rebuilt around a dopant.", "known_errors": ["Against measurements, where the first method is judged by marks that were set beforehand. In these checks alone, a cell with any polar distortion counts as having a 1/ε of 0, since none of the measured crystals is ferroelectric.", "1/ε of rutile, anatase, SnO₂ and GeO₂ at room temperature, in r²SCAN+rVV10, PBEsol and the LDA: 7 values are off by a mean 27%, 31% and 21%, or with signs −23%, −31% and −19% (mark 20%). That misses.", "1/ε of rutile, titanates and BaZrO₃ under 50 K, in r²SCAN+rVV10, PBEsol and the LDA: 6 values are off by a mean 32%, 49% and 31%, or with signs −27%, −49% and −2.7% (mark 20%). That misses.", "1/ε between undoped oxides or their axes, in r²SCAN+rVV10, PBEsol and the LDA: 20 changes are off by 23%, 24% and 26% of their mean size (mark 50%); the sign is right in 20, 20 and 20 of 20 (mark 80%). That passes. Scored again afterwards, with each polar cell's own permittivity: 20 changes are off by 24%, 26% and 26% of their mean size; the sign is right in 20, 19 and 20 of 20.", "1/ε with doping or alloying, in rutile, perovskites and MgO, where Al in rutile has only a sign, in r²SCAN+rVV10, PBEsol and the LDA: 7 changes are off by 132%, 122% and 136% of their mean size (mark 50%); the sign is right in 8, 5 and 7 of 10 (mark 80%). That misses. Scored again afterwards, with each polar cell's own permittivity: 7 changes are off by 62%, 72% and 63% of their mean size; the sign is right in 8, 6 and 7 of 10.", "Anatase's soft mode under strain, with no measurement on strained rutile, in r²SCAN+rVV10, PBEsol and the LDA: 3 changes are off by 113%, 121% and 62% of their mean size (mark 50%); the sign is right in 3, 3 and 3 of 3 (mark 100%). That misses.", "SrTiO₃'s permittivity between ±1 MV/cm at room temperature, from a fit that is probably extrapolated, and which of two directions in rutile a field lowers more, in r²SCAN+rVV10, PBEsol and the LDA: 1 value is off by 39%, 54% and 17%, or with signs 39%, 54% and 17% (mark 30%); the sign is right in 1, 1 and 1 of 1 (mark 100%). That misses.", "Undoped oxides' soft modes at room temperature, in r²SCAN+rVV10, PBEsol and the LDA: 11 values are off by a mean 17%, 27% and 15%, or with signs −14%, −27% and −9% (mark 15%). That misses.", "Lattice constants from rutile to RuO₂, IrO₂ and SnO₂, in r²SCAN+rVV10, PBEsol and the LDA: 6 changes are off by 10%, 17% and 16% of their mean size (mark 20%); the sign is right in 6, 6 and 6 of 6 (mark 100%). That passes.", "Undoped oxides' lattice constants at room temperature, in r²SCAN+rVV10, PBEsol and the LDA: 12 values are off by a mean 0.2%, 0.3% and 1.2%, or with signs −0.2%, −0.3% and −1.2% (mark 0.5%). That passes.", "Undoped oxides' optical permittivity, which for the first method is PBEsol's on its structure, in r²SCAN+rVV10, PBEsol and the LDA: 7 values are off by a mean 15%, 16% and 15%, or with signs 15%, 16% and 15% (mark 10%). That misses.", "Undoped oxides' gaps, mostly optical ones, in HSE06, the dielectric-dependent hybrid, r²SCAN+rVV10, PBEsol and the LDA: 18 values are off by a mean 8%, 6%, 29%, 42% and 40%, or with signs −2.6%, 3.0%, −29%, −42% and −40% (mark 10%); 11 changes are off by 38%, 20%, 38%, 48% and 43% of their mean size (mark 50%); the sign is right in 10, 11, 10, 9 and 10 of 11 (mark 80%). That passes.", "Undoped rutile TiO₂ is much too soft here. Its permittivity in r²SCAN+rVV10 is about 270 along a and 440 along c, against a measured 90 and 167 at room temperature, and 115 and 251 at 4 K (Samara and Peercy). So it probably turns polar too readily with strain or dopants. In PBEsol even the stress-free crystal distorts, by its vibration at (½, ½, ¼), which the real one doesn't.", "A ferroelectric cell's permittivity is that of one frozen domain. So a dopant or strain that makes it more polar can lower it here, and yet raise it at room temperature, by bringing the Curie point nearer. No such permittivity has a check against measurements.", "A finer k-mesh moved a soft mode's force constant by up to 0.1 eV/Å² in rutile, anatase and SrTiO₃, which is about 3% of a permittivity of 100, and 30% of one of 1,000. Equivalent axes can differ by as much. Four cases were repeated whole on finer meshes, which moved their gaps by under 1%.", "In the first 63 repeats in Quantum ESPRESSO, with other potentials, PBEsol's 1/ε differed by a median 3%. Soft crystals differed more: KTaO₃'s permittivity was about 330 here and 2,500 there, and BaO's 109 and 75.", "A doped cell is one arrangement, and not an average over them. So the arrangement, and the cell's shape, can decide the sign of a change, and of a trend with the share.", "The learned potential slightly favours polar forms. Of the first 135 cells that were searched again from another seed, two ended lower, by 1 and 4 meV per formula unit. "], "doubts": ["Some of these results are doubtful; see the notes after them."], "static_permittivity_normal_to_the_film": {"r²SCAN+rVV10": 72.8, "PBEsol": 90.4, "LDA": 67.3}, "static_permittivity_along_a_b_c": {"r²SCAN+rVV10": [52.2, 52.2, 72.1], "PBEsol": [61.3, 61.3, 81.9], "LDA": [49.9, 49.9, 76.5]}, "mean_static_permittivity": {"r²SCAN+rVV10": 58.8, "PBEsol": 68.2, "LDA": 58.7}, "principal_static_permittivities": {"r²SCAN+rVV10": [30.9, 72.8, 72.8], "PBEsol": [31.4, 82.7, 90.4], "LDA": [31.9, 67.3, 77.1]}, "optical_permittivity_along_a_b_c": {"PBEsol on the r²SCAN+rVV10 structure": [6.14, 6.14, 7.65], "PBEsol": [6.12, 6.12, 7.65], "LDA": [6.26, 6.26, 7.77]}, "normal to the film": {"static_permittivity's_numerical_range": {"r²SCAN+rVV10": [70.8, 74.9], "PBEsol": [86.9, 94.6], "LDA": [65.7, 69.0]}, "permittivity_between_fields_of_±1_MV_per_cm": {"r²SCAN+rVV10": 71.6, "PBEsol": 86.3, "LDA": 66.0}, "polarisation_gained_in_each_field_uC_per_cm2": {"r²SCAN+rVV10": [6.25, 6.25], "PBEsol": [7.56, 7.56], "LDA": [5.76, 5.76]}, "energy_stored_in_each_field_J_per_cm3": {"r²SCAN+rVV10": [3.08, 3.08], "PBEsol": [3.68, 3.68], "LDA": [2.84, 2.84]}}, "soft_mode_along_a_b_c_per_cm": {"r²SCAN+rVV10": [181, 181, 132], "PBEsol": [163, 163, 127], "LDA": [188, 188, 129]}, "its_share_of_the_ions'_permittivity": {"r²SCAN+rVV10": [0.58, 0.58, 0.14], "PBEsol": [0.61, 0.61, 0.13], "LDA": [0.56, 0.56, 0.1]}, "the_cell's_lowest_and_highest_optical_vibration_per_cm": {"PBEsol": [49, 817]}, "gap_eV": {"r²SCAN+rVV10": 2.53, "PBEsol": 2.15, "LDA": 2.09, "HSE06": 3.7, "dielectric-dependent hybrid": 3.52}, "dielectric-dependent_hybrid's_share_of_exact_exchange": 0.15, "space_group": {"r²SCAN+rVV10": "Cm, with a polar distortion", "PBEsol": "Cm, with a polar distortion", "LDA": "Cm, with a polar distortion"}, "a_b_c_A": {"r²SCAN+rVV10": [4.776, 4.776, 2.781], "PBEsol": [4.781, 4.781, 2.773], "LDA": [4.74, 4.74, 2.758]}, "angles_deg": {"r²SCAN+rVV10": [90.0, 90.0, 92.3], "PBEsol": [90.0, 90.0, 92.2], "LDA": [90.0, 90.0, 92.2]}, "volume_per_formula_unit_A3": {"r²SCAN+rVV10": 31.69, "PBEsol": 31.68, "LDA": 30.96}, "mean_polar_shift_of_Ti_along_a_b_c_A": {"r²SCAN+rVV10": [0.032, -0.032, -0.001], "PBEsol": [0.032, -0.032, -0.001], "LDA": [0.03, -0.03, -0.001]}, "polarisation_of_the_ions'_shifts_by_formal_charges_uC_per_cm2": {"r²SCAN+rVV10": 5.9, "PBEsol": 5.8, "LDA": 5.3}, "as_a_film": {"normal_along_a_b_c": [0.71, 0.71, 0.0], "electrode's_a_c_A": {"r²SCAN+rVV10": [4.848, 2.781], "PBEsol": [4.846, 2.773], "LDA": [4.814, 2.758]}, "strain_of_a_c_that_sets_the_plane_percent": {"r²SCAN+rVV10": [4.92, -6.9], "PBEsol": [4.63, -6.83], "LDA": [4.96, -6.68]}, "mean_stress_in_the_plane_GPa": {"r²SCAN+rVV10": -13.2, "PBEsol": -13.0, "LDA": -12.0}, "energy_over_the_stress-free_cell_meV_per_formula_unit": {"r²SCAN+rVV10": 229.3, "PBEsol": 207.1, "LDA": 213.4}}, "what_explains_them_in_r²SCAN+rVV10": {"by_element": {"Ti": {"mean_bond_A": 1.915, "shortest_bond_A": 1.811, "coordination": 5.4, "largest_shift_A": 0.3, "mean_PBEsol_born_charge_along_a_b_c_e": [5.38, 5.38, 7.13]}, "Hf": {"mean_bond_A": 2.043, "shortest_bond_A": 2.017, "coordination": 5.9, "largest_shift_A": 0.08, "mean_PBEsol_born_charge_along_a_b_c_e": [5.54, 5.54, 7.12]}, "O": {"largest_shift_A": 0.13, "mean_PBEsol_born_charge_along_a_b_c_e": [-2.7, -2.7, -3.57]}}, "framework's_bonds": {"ideal": 48, "lost": 0, "new": 0}, "valence_edge": {"over_the_mean_potential_at_the_oxygen_cores_eV": 122.51, "elements'_shares": {"O": 0.93, "Ti": 0.06}}, "conduction_edge": {"over_the_mean_potential_at_the_oxygen_cores_eV": 125.04, "elements'_shares": {"Ti": 0.87, "O": 0.08, "Hf": 0.05}}}, "changes": {"from": "rutile TiO₂ with 1 Hf for Ti in 8 formula units, as a (110) film at 0% biaxial strain", "1000 over the static permittivity normal to the film": {"r²SCAN+rVV10": 8.2, "PBEsol": 7.0, "LDA": 7.7, "methods_agree_on_the_sign": "yes"}, "1000 over the mean static permittivity": {"r²SCAN+rVV10": 12.0, "PBEsol": 10.6, "LDA": 11.6, "methods_agree_on_the_sign": "yes"}, "the permittivity between fields of ±1 MV/cm normal to the film": {"r²SCAN+rVV10": -68.4, "PBEsol": -68.7, "LDA": -58.0, "methods_agree_on_the_sign": "yes"}, "the gap, in eV": {"r²SCAN+rVV10": 0.19, "PBEsol": 0.16, "LDA": 0.15, "HSE06": 0.16, "dielectric-dependent hybrid": 0.29, "methods_agree_on_the_sign": "yes"}}, "r²SCAN+rVV10_structure": {"cell_A": [[4.681, 4.681, 0.0], [4.87, -4.87, -0.001], [-4.775, 0.095, -5.561]], "fractional_positions": {"Ti": "0.3798 0.9206 0.7596; 0.8695 0.3248 0.7390; 0.2500 0.2579 0.5001; 0.6260 0.1622 0.2520; 0.0001 0.9724 0.0003; 0.7510 0.7461 0.5020; 0.4989 0.5273 0.9979", "Hf": "0.1250 0.6118 0.2500", "O": "0.3752 0.1839 0.7503; 0.3708 0.5652 0.7416; 0.0577 0.7616 0.5204; 0.4626 0.7616 0.5204; 0.1235 0.3090 0.2469; 0.1271 0.9287 0.2543; 0.1913 0.4871 0.9786; 0.8779 0.0659 0.7557; 0.8743 0.6797 0.7487; 0.5518 0.2452 0.4954; 0.9436 0.2452 0.4954; 0.6234 0.4325 0.2468; 0.3074 0.0032 0.0056; 0.6982 0.0032 0.0056; 0.6274 0.8178 0.2549; 0.7873 0.4871 0.9786"}}, "notes_on_the_results": {"doubts": ["The dopants have one of several orientations to the film, the same at every strain. In the stress-free cell, PBEsol's permittivity is 243 normal to this plane, and 169 to 243 over the planes that are equivalent without dopants or distortions.", "In r²SCAN+rVV10, PBEsol and the LDA the cell is polar, so its permittivity may be a frozen ferroelectric's, and far from that at room temperature."]}, "run_times": ["a search with the learned potential PET-MAD, 3 runs (12 to 24 atoms): 35 to 98 s each on 16 vCPUs (AMD EPYC).", "PBEsol relaxation in VASP, 5 runs (12 to 24 atoms): 153 to 311 s each on 16 vCPUs (AMD EPYC, Intel Xeon).", "PBEsol forces on displaced atoms in VASP, 12 runs (24 atoms): 521 to 1,309 s each on 16 vCPUs (AMD EPYC, Intel Xeon).", "r²SCAN+rVV10 relaxation in VASP, 3 runs (12 to 24 atoms): 631 to 1,044 s each on 16 vCPUs (AMD EPYC).", "PBEsol permittivity and Born charges by perturbation theory in VASP, 3 runs (24 atoms): 1,096 to 1,202 s each on 16 vCPUs (AMD EPYC).", "r²SCAN+rVV10 forces on displaced atoms in VASP, 8 runs (24 atoms): 422 to 1,023 s each on 16 vCPUs (AMD EPYC, Intel Xeon).", "r²SCAN+rVV10 relaxation under constant forces in VASP (24 atoms): 1,275 s on 16 vCPUs (AMD EPYC).", "r²SCAN+rVV10 levels on a fine mesh in VASP (24 atoms): 683 s on 16 vCPUs (AMD EPYC).", "PBEsol relaxation under constant forces in VASP (24 atoms): 546 s on 16 vCPUs (AMD EPYC).", "PBEsol levels on a fine mesh in VASP, 3 runs (24 atoms): 166 to 278 s each on 16 vCPUs (AMD EPYC, Intel Xeon).", "LDA relaxation in VASP, 3 runs (12 to 24 atoms): 237 to 377 s each on 16 vCPUs (AMD EPYC, Intel Xeon).", "LDA forces on displaced atoms in VASP, 5 runs (24 atoms): 172 to 777 s each on 16 vCPUs (AMD EPYC).", "LDA permittivity and Born charges by perturbation theory in VASP (24 atoms): 942 s on 16 vCPUs (AMD EPYC).", "LDA relaxation under constant forces in VASP (24 atoms): 288 s on 16 vCPUs (AMD EPYC).", "LDA levels on a fine mesh in VASP (24 atoms): 282 s on 16 vCPUs (AMD EPYC).", "HSE06 single point in VASP, 2 runs (24 atoms): 901 to 961 s each on 32 vCPUs (AMD EPYC).", "dielectric-dependent hybrid single point in VASP (24 atoms): 568 s on 32 vCPUs (Intel Xeon)."]}